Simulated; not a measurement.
{"material": "amorphous SiO₂/largely crystalline HfO₂ with an oxide layer of 75% Cs and 25% Mg", "family": "dipole layers between amorphous silica and largely crystalline hafnia", "design": {"dopant": "Cs", "codopant": "Mg", "share": 25}, "added_cations_1e14_per_cm2": {"Cs": 5.44, "Mg": 1.81}, "method": "Learned potentials made this structure. NEP89 quenched the two films, and PET-MAD relaxed them, and then, with every mass set to 25 u, melted the middle of the stack at 5000 K, held it at 3200 K for 4.5 ps, cooled it to 1400 K in 9 ps and then to 100 K, and relaxed it. r²SCAN at 500 eV (PAW, Γ point, dipole correction) then relaxed it for up to 12 steps, towards 0.12 eV/Å. Atoms tagged 0 stayed where the potentials put them, and those tagged 2 moved as one body. The undoped stacks' and crystalline oxides' values were calculated beforehand in the DFT code, with the same PAW files. A threshold shift is the vacuum step of a blank, which is the same stack with a layer of HfO₂, less this stack's.", "check_against_measurements": "This method missed its check: for six elements, differences between mean shifts were 0.32 V off, where 0.25 was allowed and predicting no change gives 0.44. That supports a large change's direction, and not its size. The other quantities are unchecked. No measured shift was compared for Cs.", "limits": "There is no silicon channel, gate metal or fixed charge, and the layer was put at the interface by hand. The potentials have no explicit long-range electrostatics. PET-MAD's energies favour large dipoles more than r²SCAN's do, so it probably exaggerates differences between layers. The slab's free faces can set its gap. The melt's height is fixed by an assumed volume for each oxide, which the added thickness mostly repeats.", "note": "This is one small glass. Its step scatters from glass to glass by 0.6 to 1.2 V, depending on the layer, so only the mean of many is a prediction. A state's shares are as the DFT code divides it among the atoms, and another division would give other shares.", "zero_of_the_shifts": "The blank only adds HfO₂ to HfO₂, which should shift nothing, yet its vacuum step lies 0.26 ± 0.05 V from that of the stack with no layer, for an unknown cause. So the zero of these shifts is unsure by about that much, and those from the blank were mostly more negative than the measured ones.", "threshold_shift_of_all_cells_V": {"mean": -1.752, "standard_error": 0.116, "cells": 122, "mean_from_the_stack_with_no_layer": -1.481}, "left_out_of_the_mean_because": "the gap was under 0.2 eV", "r2SCAN": {"vacuum_step_hafnia_less_silica_eV": 1.074, "slab_gap_eV": 0.126, "highest_filled_state_shares": {"O": 0.93, "Si": 0.0, "Hf": 0.03, "Mg": 0.01, "Cs": 0.02}, "lowest_empty_state_shares": {"O": 0.95, "Si": 0.0, "Hf": 0.03, "Mg": 0.0, "Cs": 0.02}, "threshold_shift_V": -2.7, "largest_force_left_eV_per_angstrom": 1.131, "dopants": {"Cs": {"effective_coordination_number": 5.52, "oxygen_bond_angstrom": 3.072, "share_of_its_oxygens_on_Si": 0.54, "share_of_its_oxygens_on_Hf": 0.5}, "Mg": {"effective_coordination_number": 4.32, "oxygen_bond_angstrom": 2.008, "share_of_its_oxygens_on_Si": 0.5, "share_of_its_oxygens_on_Hf": 0.5}}, "Si_O_Si_bridges": 43, "oxygens_on_one_Si": 7, "O_O_bonds": 0}, "structure_from_the_learned_potentials": {"cell_angstrom": [10.5, 10.5, 30.0], "elements": "O Si O O O O O O O O O O O Si Si Si O O Si Si O O O O Si Si O Si Si O Si O Si O O O O Si O Si Si O O O Si O O O O O Si O O O O O O O Si O Si O Si O O Si Si Si Si O O O O Hf O O O Hf O O O Hf O O Hf O O Hf Hf O O Hf O O O O Hf O O O O Hf Hf O Hf O Hf Hf O Hf O O O Hf O O Hf O O Hf O O O Hf Hf O Hf O O O O Hf Hf O O Hf O O O O O Hf O O Mg Cs Cs Cs O O Cs Cs O O Mg Cs O", "tags": "1001100011101111001100100000111001101100011111010110100111100001110011001211212221112211222111111221212222212112122211212211211122122112211122211111111111111", "positions_angstrom": [[9.362, 8.11, 13.859], [8.002, 7.991, 6.176], [7.133, 3.147, 7.547], [8.14, 6.808, 10.056], [3.648, 8.265, 11.785], [8.863, 3.274, 5.639], [6.727, 7.056, 5.789], [1.797, 2.548, 8.626], [0.084, 9.661, 12.028], [6.264, 7.128, 15.324], [1.588, 8.447, 13.664], [3.029, 1.208, 6.712], [10.365, 1.03, 10.272], [6.618, 0.271, 11.089], [0.687, 5.456, 11.793], [3.149, 8.66, 13.317], [7.755, 9.486, 5.514], [6.931, 1.698, 5.29], [5.114, 8.279, 15.503], [5.001, 0.408, 13.884], [6.109, 5.636, 7.922], [7.339, 0.576, 7.65], [2.243, 5.446, 11.01], [2.779, 5.827, 8.527], [5.842, 5.8, 6.335], [6.678, 1.872, 8.417], [9.803, 2.257, 8.094], [6.895, 0.259, 6.091], [5.208, 8.107, 11.285], [3.93, 7.788, 14.419], [0.126, 8.277, 12.93], [10.271, 7.116, 8.307], [10.006, 3.238, 6.776], [4.74, 1.792, 14.555], [8.07, 5.665, 12.632], [5.298, 10.439, 6.094], [7.078, 4.688, 10.346], [8.371, 5.51, 11.095], [10.113, 4.796, 7.222], [2.876, 5.554, 6.928], [8.895, 7.682, 8.965], [6.792, 1.544, 10.019], [9.899, 4.945, 10.824], [5.808, 9.438, 10.508], [9.618, 10.155, 10.845], [0.912, 4.572, 13.057], [8.03, 8.326, 7.76], [4.533, 4.416, 9.817], [1.516, 6.285, 6.343], [5.845, 0.662, 12.455], [0.548, 1.432, 8.858], [4.183, 9.732, 8.259], [8.161, 10.467, 11.472], [0.881, 2.665, 6.127], [4.234, 6.1, 6.204], [9.437, 9.042, 9.711], [5.668, 9.721, 14.823], [3.532, 10.238, 13.443], [3.41, 5.614, 9.966], [3.01, 3.944, 6.734], [10.464, 6.344, 6.883], [6.355, 4.455, 5.519], [4.367, 0.51, 7.297], [0.363, 7.046, 11.889], [1.399, 0.048, 8.457], [5.875, 5.333, 9.506], [2.219, 2.569, 7.046], [7.271, 3.165, 5.934], [2.558, 9.328, 8.753], [4.883, 6.708, 10.152], [9.401, 7.14, 5.877], [5.075, 1.674, 8.2], [5.846, 9.752, 18.995], [9.26, 10.14, 24.282], [4.053, 7.365, 20.936], [0.597, 7.334, 21.116], [5.76, 8.676, 22.889], [9.3, 5.849, 20.545], [2.26, 0.899, 22.702], [2.261, 3.424, 22.891], [7.51, 0.933, 24.658], [7.622, 8.559, 19.29], [7.302, 4.541, 17.181], [9.43, 7.302, 19.204], [7.509, 7.558, 23.179], [4.008, 6.184, 24.65], [9.4, 9.819, 18.998], [3.998, 3.343, 19.557], [2.26, 10.141, 24.284], [4.011, 8.992, 24.71], [9.258, 0.894, 22.699], [5.856, 0.698, 20.511], [7.51, 2.066, 21.077], [7.478, 4.806, 20.583], [2.236, 9.755, 18.939], [7.696, 8.184, 17.374], [7.458, 3.582, 18.935], [4.01, 0.934, 24.654], [2.26, 8.674, 22.891], [4.047, 10.058, 20.673], [5.761, 6.15, 22.697], [2.264, 5.92, 20.538], [4.01, 2.309, 23.183], [9.26, 3.419, 22.894], [5.76, 4.893, 24.279], [7.507, 3.744, 24.709], [4.008, 7.56, 23.18], [0.515, 3.332, 19.059], [7.509, 8.992, 24.706], [4.106, 8.604, 19.167], [4.038, 2.045, 21.111], [0.511, 3.741, 24.709], [2.213, 7.287, 19.024], [5.761, 10.142, 24.282], [9.262, 8.671, 22.891], [0.507, 6.182, 24.659], [9.236, 0.801, 20.506], [3.975, 4.786, 21.007], [9.263, 6.143, 22.698], [2.286, 0.643, 20.545], [2.254, 6.148, 22.7], [4.011, 3.743, 24.708], [0.477, 2.067, 20.937], [0.546, 8.615, 19.53], [0.509, 7.554, 23.184], [9.051, 2.082, 18.928], [5.724, 5.935, 20.558], [2.382, 4.526, 18.993], [0.511, 8.99, 24.71], [7.509, 6.185, 24.65], [5.753, 2.107, 19.034], [2.26, 4.892, 24.282], [7.509, 2.306, 23.184], [0.56, 4.821, 20.742], [5.804, 7.184, 18.97], [0.51, 2.306, 23.183], [5.76, 3.426, 22.888], [7.577, 10.086, 20.77], [7.483, 7.296, 21.03], [0.548, 10.052, 20.917], [5.763, 0.9, 22.702], [9.26, 4.891, 24.282], [0.508, 0.931, 24.654], [9.354, 4.575, 18.94], [6.771, 6.482, 17.226], [5.589, 4.415, 14.175], [2.378, 0.908, 16.458], [9.438, 4.046, 15.232], [4.378, 8.417, 16.923], [0.684, 3.204, 17.151], [2.036, 5.974, 16.447], [2.408, 2.255, 12.153], [5.491, 4.597, 19.006], [6.18, 7.626, 12.388], [7.58, 7.319, 13.682], [8.1, 0.289, 16.475], [2.397, 2.006, 19.089]]}, "structure_after_r2SCAN": {"cell_angstrom": [10.5, 10.5, 30.0], "elements": "O Si O O O O O O O O O O O Si Si Si O O Si Si O O O O Si Si O Si Si O Si O Si O O O O Si O Si Si O O O Si O O O O O Si O O O O O O O Si O Si O Si O O Si Si Si Si O O O O Hf O O O Hf O O O Hf O O Hf O O Hf Hf O O Hf O O O O Hf O O O O Hf Hf O Hf O Hf Hf O Hf O O O Hf O O Hf O O Hf O O O Hf Hf O Hf O O O O Hf Hf O O Hf O O O O O Hf O O Mg Cs Cs Cs O O Cs Cs O O Mg Cs O", "tags": "1001100011101111001100100000111001101100011111010110100111100001110011001211212221112211222111111221212222212112122211212211211122122112211122211111111111111", "positions_angstrom": [[9.674, 7.903, 13.848], [8.002, 7.991, 6.176], [7.133, 3.147, 7.547], [8.131, 6.74, 9.988], [3.916, 8.374, 11.874], [8.863, 3.274, 5.639], [6.727, 7.056, 5.789], [1.797, 2.548, 8.626], [0.154, 9.626, 12.025], [6.741, 7.421, 15.255], [1.836, 8.496, 13.599], [3.029, 1.208, 6.712], [10.375, 1.01, 10.271], [6.709, 0.328, 11.045], [0.809, 5.431, 11.655], [3.405, 8.808, 13.385], [7.755, 9.486, 5.514], [6.931, 1.698, 5.29], [5.642, 8.621, 15.296], [5.217, 0.604, 13.739], [6.109, 5.636, 7.922], [7.339, 0.576, 7.65], [2.4, 5.438, 10.992], [2.779, 5.827, 8.527], [5.842, 5.8, 6.335], [6.678, 1.872, 8.417], [9.803, 2.257, 8.094], [6.895, 0.259, 6.091], [5.419, 8.107, 11.283], [4.237, 8.045, 14.559], [0.365, 8.23, 12.873], [10.271, 7.116, 8.307], [10.006, 3.238, 6.776], [5.142, 1.919, 14.568], [8.301, 5.562, 12.547], [5.298, 10.439, 6.094], [7.174, 4.605, 10.286], [8.484, 5.425, 10.998], [10.113, 4.796, 7.222], [2.876, 5.554, 6.928], [8.895, 7.682, 8.965], [6.91, 1.574, 9.977], [10.035, 4.996, 10.63], [5.99, 9.44, 10.488], [9.649, 10.145, 10.888], [0.987, 4.442, 12.852], [8.03, 8.326, 7.76], [4.615, 4.422, 9.765], [1.516, 6.285, 6.343], [5.761, 0.891, 12.212], [0.546, 1.43, 8.865], [4.183, 9.732, 8.259], [8.22, 10.537, 11.55], [0.881, 2.665, 6.127], [4.234, 6.1, 6.204], [9.393, 9.025, 9.768], [6.117, 9.855, 14.281], [3.694, 10.417, 13.518], [3.523, 5.638, 9.92], [3.01, 3.944, 6.734], [10.464, 6.344, 6.883], [6.355, 4.455, 5.519], [4.367, 0.51, 7.297], [0.611, 7.04, 11.792], [1.407, 0.04, 8.467], [5.975, 5.322, 9.506], [2.219, 2.569, 7.046], [7.271, 3.165, 5.934], [2.57, 9.342, 8.789], [4.983, 6.717, 10.139], [9.401, 7.14, 5.877], [5.075, 1.674, 8.2], [7.074, 10.659, 18.621], [10.556, 11.08, 23.877], [5.284, 8.243, 20.564], [1.855, 8.207, 20.724], [7.056, 9.616, 22.484], [10.579, 6.754, 20.186], [3.556, 1.839, 22.297], [3.557, 4.364, 22.486], [8.806, 1.873, 24.253], [8.902, 9.447, 18.884], [8.197, 5.209, 17.128], [10.713, 8.173, 18.796], [8.805, 8.498, 22.774], [5.304, 7.124, 24.245], [10.676, 10.665, 18.601], [5.28, 4.182, 19.095], [3.556, 11.081, 23.878], [5.307, 9.932, 24.305], [10.554, 1.834, 22.294], [7.089, 1.559, 20.142], [8.801, 3.016, 20.604], [8.7, 5.704, 20.236], [3.46, 10.673, 18.61], [8.811, 8.838, 16.964], [8.889, 4.201, 18.884], [5.306, 1.874, 24.249], [3.556, 9.614, 22.486], [5.295, 10.975, 20.314], [7.057, 7.09, 22.292], [3.565, 6.834, 20.134], [5.306, 3.249, 22.778], [10.556, 4.359, 22.489], [7.056, 5.833, 23.874], [8.803, 4.684, 24.304], [5.304, 8.5, 22.775], [1.887, 4.294, 18.68], [8.805, 9.932, 24.3], [5.28, 9.489, 18.825], [5.294, 2.968, 20.671], [1.807, 4.681, 24.304], [3.429, 8.18, 18.655], [7.057, 11.082, 23.877], [10.558, 9.611, 22.486], [1.803, 7.122, 24.254], [10.559, 1.625, 20.113], [5.373, 5.674, 20.472], [10.559, 7.083, 22.293], [3.548, 1.583, 20.158], [3.55, 7.088, 22.295], [5.306, 4.683, 24.303], [1.8, 2.983, 20.471], [1.818, 9.508, 19.2], [1.805, 8.494, 22.779], [10.387, 2.894, 18.504], [7.026, 6.886, 20.212], [3.682, 5.424, 18.582], [1.806, 9.93, 24.305], [8.805, 7.125, 24.245], [7.005, 3.028, 18.646], [3.556, 5.832, 23.877], [8.805, 3.246, 22.779], [1.861, 5.734, 20.307], [7.0, 8.146, 18.677], [1.806, 3.246, 22.778], [7.056, 4.366, 22.483], [8.845, 11.004, 20.351], [8.785, 8.212, 20.598], [1.804, 10.966, 20.565], [7.058, 1.84, 22.296], [10.556, 5.831, 23.877], [1.804, 1.871, 24.249], [10.599, 5.411, 18.602], [7.656, 7.197, 17.026], [4.535, 4.974, 15.701], [2.614, 1.469, 16.18], [10.004, 4.086, 15.19], [5.326, 9.23, 16.731], [1.892, 4.27, 16.708], [1.108, 7.234, 16.389], [2.839, 2.429, 11.888], [6.656, 5.648, 18.307], [6.434, 7.534, 12.296], [7.867, 7.176, 13.555], [7.841, 1.031, 16.016], [3.716, 2.896, 18.596]]}, "run_times": ["melt and quench of 2 cells with the learned potential PET-MAD, 64 runs (157 atoms): 2,923 to 5,324 s each on 4 vCPUs (AMD EPYC, Intel Xeon).", "r²SCAN relaxation, 126 runs (157 atoms): 111 to 1,093 s each on 16 vCPUs (AMD EPYC, Intel Xeon).", "HSE06 single point, 4 runs (157 atoms): 379 to 848 s each on 16 vCPUs (AMD EPYC, Intel Xeon)."]}